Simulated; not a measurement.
{"fragment": "CH3CH(CH3)N", "formula": "C3H7N", "face": "Ni(111)", "about": "Part of a network of reactions for the thermal atomic layer deposition of Ni on itself. The slab was cut from the crystal at rev-vdW-DF2's lattice (a = 3.497 Å), and is 6.1 Å thick, with its lowest 50% of atoms held. It's a magnet in rev-vdW-DF2, with up to 0.7 μB on an atom, and the learned potentials that proposed its structures take no spin. In rev-vdW-DF2's tests of this slab with Cl, CO and an adatom, a finer k-mesh than the energies' moved an energy of adsorption by up to 0.01 eV (0.8%), a wider cell (where the site was the same) by 0.007 eV (0.4%), and more held layers by 0.01 eV (0.6%), where the percentages are of those energies' mean size. r²SCAN+rVV10 makes the clean slab a stronger magnet than rev-vdW-DF2 does (0.81 μB an atom against 0.65), and can stand apart on it: counted from CH₄ and H₂, it puts a C atom 0.48 eV higher, against at most 0.13 on the pure metals without spin.", "method": "Plane-wave PAW DFT. rev-vdW-DF2 made the structures and vibrations, from starts that learned potentials proposed, and r²SCAN+rVV10, optB88-vdW and RPBE are single points on those structures. optB88-vdW is close kin to rev-vdW-DF2, so their agreement shows little, and RPBE has no dispersion, so it binds large fragments too weakly. A star marks what is adsorbed. Each fragment is alone in its cell on a clean face, where a film that grows is crowded and rough. Energies are electronic, with no zero-point energy unless they say so. The slab is Ni64, with its lowest 32 atoms held, in a cell of 0.85 nm² by 22.5 Å, with a dipole correction. Its k-mesh is 2×2 shifted for structures and 3×3 shifted for energies, which are extrapolated from a Gaussian smearing of 0.2 eV. Each energy had a search for lower electronic states. rev-vdW-DF2's also tested for a magnet, and the other methods have spin only where it found one. Free molecules and solids were relaxed in rev-vdW-DF2 too, in cells and meshes of their own, and each method has one cutoff for them and the slab. Atoms count as bonded within 1.22 times the sum of their covalent radii plus 0.1 Å, and hollows of different stacking aren't told apart. Wavenumbers are with the slab held still, so by the reduced mass the stretch of a bond to one of its atoms is too low, by up to about half where that atom is much the lighter.", "search": "The learned potential PET-MAD relaxed 112 starts, which were made by docking it at random sites. It then tried 64 changes to the lowest. Another learned potential relaxed 144 more starts. DFT relaxed 3 of the proposed structures.", "known_errors": ["Against 9 binding energies of H, O and small molecules on Ru, Rh and Ir, derived from measurements, the mean absolute error was 0.33 eV (29% of the mean size) in rev-vdW-DF2, 0.49 (43%) in r²SCAN+rVV10, 0.33 (29%) in optB88-vdW and 0.29 (25%) in RPBE. In rev-vdW-DF2, all of them were too strong. RPBE's error is mostly that of NH₃ and two alkanes, which it binds too weakly or not at all. In rev-vdW-DF2, 7 differences between them of over 0.2 eV (0.61 on average) were 25% off, and 100% had the right sign. So rev-vdW-DF2 missed our pass mark (0.2 eV and 25%, with differences under 50% off and 85% right in sign). Trends between faces are barely tested. No measured case had a halogen, a precursor or a large ligand, or was on Mo or a compound.", "A random 75 early fragments were searched again, about three times as hard and from another seed. In rev-vdW-DF2 that found a state over 0.1 eV lower (3% of a mean formation energy) in 6 of them, by at most 0.8 eV. The larger ones among them had had about 50 to 65 starts on PET-MAD, where later ones have 112."], "first_starts_that_became_something_else_on_PET-MAD": {"CH3CHNCH3*": 16, "CH3C(CH3)N* + H*": 4, "CH3CHNCH2* + H*": 2}, "formation_energy_eV": {"reaction": "3 CH4(g) + NH3(g) → CH3CH(CH3)N* + 4 H2(g)", "rev-vdW-DF2": 1.28, "r²SCAN+rVV10": 1.55, "optB88-vdW": 1.21, "RPBE": 2.75, "range": "1.54 eV, 91% of their mean size (0.34 eV without RPBE)", "signs": "agree"}, "in_rev-vdW-DF2": {"bonded": "N to 3 Ni", "bonds_to_the_slab_Å": {"N11–Ni(s)": [1.83, 1.83, 1.84]}, "own_bonds_Å": {"C1–C5": 1.53, "C5–C7": 1.53, "C5–N11": 1.47}, "bader_charge_e": -0.52, "bader_charges_e": {"C1": 0.02, "C5": 0.34, "C7": 0.02, "N11": -0.94}, "work_function_eV": {"clean": 5.33, "with_it": 4.61}, "d_band_centre_of_the_bonded_atoms_when_clean_eV": -1.46, "moment_of_the_cell_μB": {"clean": 41.45, "with_it": 40.3}, "largest_move_of_a_slab_atom_Å": 0.09, "wavenumbers_cm-1": "55 88 94 225 232 255 262 383 422 561 567 832 904 923 947 1081 1095 1136 1269 1275 1337 1356 1420 1424 1432 1446 2901 2928 2931 2996 3000 3010 3015", "poses_and_their_eV_above_it_on_the_structures_mesh": [["N to 3 Ni", 0.0], ["N to 3 Ni", 0.09]], "structure_Å": "C1 0.00 0.00 3.23; H2 -0.85 0.58 2.85; H3 -0.13 -1.05 2.92; H4 0.00 0.04 4.33; C5 1.32 0.55 2.68; H6 1.41 1.61 2.99; C7 2.52 -0.22 3.22; H8 2.45 -1.28 2.93; H9 3.46 0.19 2.83; H10 2.55 -0.16 4.32; N11 1.31 0.54 1.22; Ni(s) 0.05 1.28 0.09; Ni(s) 1.30 -0.90 0.09; Ni(s) 2.56 1.28 0.09"}, "run_times": ["a search for a fragment's poses with the learned potential PET-MAD (75 atoms): 652 s on 16 vCPUs (Intel Xeon).", "relaxations with a learned potential, and not DFT (75 atoms): 16 s on one shared H100.", "rev-vdW-DF2 relaxation of a slab, 4 runs (64 to 75 atoms): 78 to 728 s each on 16 vCPUs (AMD EPYC, Intel Xeon).", "rev-vdW-DF2 single point on a slab, with a search for lower electronic states, 3 runs (64 to 75 atoms): 145 to 564 s each on 16 vCPUs (AMD EPYC, Intel Xeon).", "r²SCAN+rVV10 single point on a slab, with a search for lower electronic states, 2 runs (64 to 75 atoms): 465 to 550 s each on 16 vCPUs (Intel Xeon).", "optB88-vdW single point on a slab, with a search for lower electronic states, 2 runs (64 to 75 atoms): 158 to 298 s each on 16 vCPUs (AMD EPYC, Intel Xeon).", "RPBE single point on a slab, with a search for lower electronic states, 2 runs (64 to 75 atoms): 173 to 316 s each on 16 vCPUs (Intel Xeon).", "rev-vdW-DF2 force constants of an adsorbate by finite differences in the DFT code, 2 runs (75 atoms): 1,914 to 2,151 s each on 16 vCPUs (Intel Xeon)."]}